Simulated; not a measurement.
{"material": "amorphous P₀.₇Si₀.₃O₂.₃₅ on 4H-SiC", "family": "amorphous insulators on GaN and silicon carbide", "design": {"channel": "4H-SiC", "host": "P", "guest": "Si", "share": 0.3, "nitrogen": 0}, "what": "one periodic stack of amorphous P₀.₇Si₀.₃O₂.₃₅ and 4H-SiC(0001), with two interfaces", "formula": "C120H24O85P22Si129", "method": "Quenched from the melt with the learned potential PET-MAD, and partly relaxed in r²SCAN with the channel's inner planes held. The barriers use this stack's line-up, HSE06 edges for the channel, and dielectric-dependent PBE0 edges for the vibrating glass. The channel is two mirrored halves, whose backs are capped with hydrogen and face each other across a gap.", "check_against_measurements": {"summary": "Barriers for holes were compared with 18 photoemission values from three groups, mostly of simple oxides on GaN. A change of insulator within one group's values was 0.63 eV off, against 1.03 eV for predicting no change, but among the metal oxides alone it was hardly better than predicting no change. Barriers for electrons failed the same check (1.6 eV off, no better than no change), and oxynitrides, the interface's own dipole and the other properties are unchecked.", "properties": {"barrier for holes": {"bar": "missed, with an error in a change of 0.63 eV, where 0.5 was allowed and predicting no change gives 1.03", "least_change_taken_as_resolved": "0.65 eV"}}, "failed": {"barrier for electrons": "an error in a change of 1.63 eV, against a bar of 0.50 and 1.60 for predicting no change"}}, "known_limit": "Against 12 measured cases on GaN and SiC, ten of this method's conduction edges were within about 0.8 eV, as often high as low. MgO's was about 3 eV too low, and that of an oxide of Al and Ti 1.5 eV too high. So a change in the barrier for electrons between insulators was no better than predicting none.", "caveats": ["By our own rule, a cell is partly crystallised if its cations' strongest Bragg peak is over half a perfect crystal's. Glassy ones have 0.15 to 0.4 of it, and some lie between.", "The hybrid's gaps of these glasses can miss those of real films by about 2 eV either way. Silica's is 9.9 eV against a measured 8.9 (Afanas'ev and Stesmans, 2000), and MgO's barriers on GaN are 2.3 eV for holes and 0.1 for electrons, against a measured 1.2 and 2.8 (Supardan and colleagues, 2019)."], "quench_ps": 13.8, "partly_crystallised": false, "strongest_bragg_peak_of_the_cations": 0.247, "barriers_ev": {"electrons": 4.512, "holes": 2.071}, "r2scan_gap_at_one_k_point_ev": 2.654, "largest_force_left_ev_angstrom": 0.057, "structure_from_learned_potential": {"lattice_angstrom": [[9.228, 5.328, 0.0], [-9.228, 5.328, 0.0], [0.0, 0.0, 48.067]], "sites_fractional": [["Si", 0.0002, 0.5059, 0.5688], ["Si", 0.1607, 0.8295, 0.5698], ["Si", 0.9998, 0.9993, 0.5703], ["Si", 0.1641, 0.3363, 0.5707], ["Si", 0.339, 0.673, 0.5706], ["Si", 0.3372, 0.1704, 0.5699], ["Si", 0.5001, 0.4948, 0.5691], ["Si", 0.67, 0.8315, 0.5683], ["Si", 0.4987, 0.9954, 0.5709], ["Si", 0.6635, 0.3336, 0.5694], ["Si", 0.8349, 0.6657, 0.5689], ["Si", 0.8403, 0.1701, 0.5712], ["C", 0.1706, 0.6689, 0.5566], ["C", 0.3316, 0.9987, 0.5585], ["C", 0.1674, 0.1687, 0.5583], ["C", 0.3341, 0.5019, 0.5585], ["C", 0.5035, 0.8345, 0.5564], ["C", 0.4994, 0.3314, 0.5549], ["C", 0.6666, 0.6628, 0.5566], ["C", 0.8355, 0.0023, 0.557], ["C", 0.6677, 0.1655, 0.5592], ["C", 0.831, 0.4982, 0.556], ["C", 0.9989, 0.8343, 0.5561], ["C", 0.0002, 0.3373, 0.557], ["Si", 0.1677, 0.6671, 0.5175], ["Si", 0.3329, 0.9997, 0.5182], ["Si", 0.1668, 0.1671, 0.5182], ["Si", 0.3331, 0.5003, 0.5182], ["Si", 0.5003, 0.8336, 0.5175], ["Si", 0.4999, 0.333, 0.5168], ["Si", 0.6667, 0.6655, 0.5174], ["Si", 0.8339, 0.0008, 0.5177], ["Si", 0.667, 0.1662, 0.5184], ["Si", 0.8325, 0.4994, 0.5172], ["Si", 0.9998, 0.8337, 0.5173], ["Si", 0.9998, 0.334, 0.5177], ["C", 0.1667, 0.5, 0.5048], ["C", 0.3333, 0.8333, 0.5048], ["C", 0.1667, 1.0, 0.5048], ["C", 0.3333, 0.3333, 0.5048], ["C", 0.5, 0.6667, 0.5048], ["C", 0.5, 0.1667, 0.5048], ["C", 0.6667, 0.5, 0.5048], ["C", 0.8333, 0.8333, 0.5048], ["C", 0.6667, 1.0, 0.5048], ["C", 0.8333, 0.3333, 0.5048], ["C", 0.0, 0.6667, 0.5048], ["C", 0.0, 0.1667, 0.5048], ["Si", 0.1667, 0.5, 0.4654], ["Si", 0.3333, 0.8333, 0.4654], ["Si", 0.1667, 1.0, 0.4654], ["Si", 0.3333, 0.3333, 0.4654], ["Si", 0.5, 0.6667, 0.4654], ["Si", 0.5, 0.1667, 0.4654], ["Si", 0.6667, 0.5, 0.4654], ["Si", 0.8333, 0.8333, 0.4654], ["Si", 0.6667, 1.0, 0.4654], ["Si", 0.8333, 0.3333, 0.4654], ["Si", 0.0, 0.6667, 0.4654], ["Si", 0.0, 0.1667, 0.4654], ["C", 0.1667, 0.6667, 0.4522], ["C", 0.3333, 0.0, 0.4522], ["C", 0.1667, 0.1667, 0.4522], ["C", 0.3333, 0.5, 0.4522], ["C", 0.5, 0.8333, 0.4522], ["C", 0.5, 0.3333, 0.4522], ["C", 0.6667, 0.6667, 0.4522], ["C", 0.8333, 0.0, 0.4522], ["C", 0.6667, 0.1667, 0.4522], ["C", 0.8333, 0.5, 0.4522], ["C", 0.0, 0.8333, 0.4522], ["C", 0.0, 0.3333, 0.4522], ["Si", 0.1667, 0.6667, 0.413], ["Si", 0.3333, 0.0, 0.413], ["Si", 0.1667, 0.1667, 0.413], ["Si", 0.3333, 0.5, 0.413], ["Si", 0.5, 0.8333, 0.413], ["Si", 0.5, 0.3333, 0.413], ["Si", 0.6667, 0.6667, 0.413], ["Si", 0.8333, 0.0, 0.413], ["Si", 0.6667, 0.1667, 0.413], ["Si", 0.8333, 0.5, 0.413], ["Si", 0.0, 0.8333, 0.413], ["Si", 0.0, 0.3333, 0.413], ["C", 1.0, 0.5, 0.4], ["C", 0.1667, 0.8333, 0.4], ["C", 0.0, 0.0, 0.4], ["C", 0.1667, 0.3333, 0.4], ["C", 0.3333, 0.6667, 0.4], ["C", 0.3333, 0.1667, 0.4], ["C", 0.5, 0.5, 0.4], ["C", 0.6667, 0.8333, 0.4], ["C", 0.5, 1.0, 0.4], ["C", 0.6667, 0.3333, 0.4], ["C", 0.8333, 0.6667, 0.4], ["C", 0.8333, 0.1667, 0.4], ["Si", 1.0, 0.5, 0.3606], ["Si", 0.1667, 0.8333, 0.3606], ["Si", 0.0, 0.0, 0.3606], ["Si", 0.1667, 0.3333, 0.3606], ["Si", 0.3333, 0.6667, 0.3606], ["Si", 0.3333, 0.1667, 0.3606], ["Si", 0.5, 0.5, 0.3606], ["Si", 0.6667, 0.8333, 0.3606], ["Si", 0.5, 1.0, 0.3606], ["Si", 0.6667, 0.3333, 0.3606], ["Si", 0.8333, 0.6667, 0.3606], ["Si", 0.8333, 0.1667, 0.3606], ["C", 0.1667, 0.6667, 0.3475], ["C", 0.3333, 0.0, 0.3475], ["C", 0.1667, 0.1667, 0.3475], ["C", 0.3333, 0.5, 0.3475], ["C", 0.5, 0.8333, 0.3475], ["C", 0.5, 0.3333, 0.3475], ["C", 0.6667, 0.6667, 0.3475], ["C", 0.8333, 0.0, 0.3475], ["C", 0.6667, 0.1667, 0.3475], ["C", 0.8333, 0.5, 0.3475], ["C", 0.0, 0.8333, 0.3475], ["C", 0.0, 0.3333, 0.3475], ["H", 0.1667, 0.6667, 0.3252], ["H", 0.3333, 0.0, 0.3252], ["H", 0.1667, 0.1667, 0.3252], ["H", 0.3333, 0.5, 0.3252], ["H", 0.5, 0.8333, 0.3252], ["H", 0.5, 0.3333, 0.3252], ["H", 0.6667, 0.6667, 0.3252], ["H", 0.8333, 0.0, 0.3252], ["H", 0.6667, 0.1667, 0.3252], ["H", 0.8333, 0.5, 0.3252], ["H", 0.0, 0.8333, 0.3252], ["H", 0.0, 0.3333, 0.3252], ["Si", 0.999, 0.4997, 0.0033], ["Si", 0.1688, 0.8405, 0.0001], ["Si", 0.9997, 0.9975, 0.0019], ["Si", 0.1542, 0.3249, 0.9991], ["Si", 0.3286, 0.666, 0.0004], ["Si", 0.3356, 0.1674, 0.0012], ["Si", 0.4956, 0.5039, 0.9999], ["Si", 0.6773, 0.8421, 0.9989], ["Si", 0.4969, 0.0039, 0.0004], ["Si", 0.667, 0.3357, 0.9996], ["Si", 0.8309, 0.664, 0.9949], ["Si", 0.833, 0.1712, 0.002], ["C", 0.1662, 0.6711, 0.0133], ["C", 0.3336, 0.0023, 0.0151], ["C", 0.1671, 0.1668, 0.0126], ["C", 0.3245, 0.496, 0.0121], ["C", 0.5023, 0.8355, 0.0106], ["C", 0.501, 0.3375, 0.0124], ["C", 0.6662, 0.6708, 0.0124], ["C", 0.8364, 0.0055, 0.0139], ["C", 0.6647, 0.1683, 0.013], ["C", 0.8306, 0.5013, 0.0124], ["C", 0.9969, 0.831, 0.0127], ["C", 0.9988, 0.334, 0.0149], ["Si", 0.1668, 0.6681, 0.0527], ["Si", 0.3333, 0.0003, 0.0533], ["Si", 0.1669, 0.1668, 0.0524], ["Si", 0.3313, 0.499, 0.0521], ["Si", 0.5008, 0.8335, 0.0517], ["Si", 0.5008, 0.3344, 0.0522], ["Si", 0.6672, 0.668, 0.0517], ["Si", 0.8336, 0.0003, 0.0529], ["Si", 0.666, 0.1672, 0.0526], ["Si", 0.8321, 0.5011, 0.0521], ["Si", 0.9986, 0.8318, 0.0521], ["Si", 0.0003, 0.3332, 0.0534], ["C", 0.1667, 0.5, 0.0654], ["C", 0.3333, 0.8333, 0.0654], ["C", 0.1667, 1.0, 0.0654], ["C", 0.3333, 0.3333, 0.0654], ["C", 0.5, 0.6667, 0.0654], ["C", 0.5, 0.1667, 0.0654], ["C", 0.6667, 0.5, 0.0654], ["C", 0.8333, 0.8333, 0.0654], ["C", 0.6667, 1.0, 0.0654], ["C", 0.8333, 0.3333, 0.0654], ["C", 0.0, 0.6667, 0.0654], ["C", 0.0, 0.1667, 0.0654], ["Si", 0.1667, 0.5, 0.1048], ["Si", 0.3333, 0.8333, 0.1048], ["Si", 0.1667, 1.0, 0.1048], ["Si", 0.3333, 0.3333, 0.1048], ["Si", 0.5, 0.6667, 0.1048], ["Si", 0.5, 0.1667, 0.1048], ["Si", 0.6667, 0.5, 0.1048], ["Si", 0.8333, 0.8333, 0.1048], ["Si", 0.6667, 1.0, 0.1048], ["Si", 0.8333, 0.3333, 0.1048], ["Si", 0.0, 0.6667, 0.1048], ["Si", 0.0, 0.1667, 0.1048], ["C", 0.1667, 0.6667, 0.1179], ["C", 0.3333, 0.0, 0.1179], ["C", 0.1667, 0.1667, 0.1179], ["C", 0.3333, 0.5, 0.1179], ["C", 0.5, 0.8333, 0.1179], ["C", 0.5, 0.3333, 0.1179], ["C", 0.6667, 0.6667, 0.1179], ["C", 0.8333, 0.0, 0.1179], ["C", 0.6667, 0.1667, 0.1179], ["C", 0.8333, 0.5, 0.1179], ["C", 0.0, 0.8333, 0.1179], ["C", 0.0, 0.3333, 0.1179], ["Si", 0.1667, 0.6667, 0.1572], ["Si", 0.3333, 0.0, 0.1572], ["Si", 0.1667, 0.1667, 0.1572], ["Si", 0.3333, 0.5, 0.1572], ["Si", 0.5, 0.8333, 0.1572], ["Si", 0.5, 0.3333, 0.1572], ["Si", 0.6667, 0.6667, 0.1572], ["Si", 0.8333, 0.0, 0.1572], ["Si", 0.6667, 0.1667, 0.1572], ["Si", 0.8333, 0.5, 0.1572], ["Si", 0.0, 0.8333, 0.1572], ["Si", 0.0, 0.3333, 0.1572], ["C", 1.0, 0.5, 0.1701], ["C", 0.1667, 0.8333, 0.1701], ["C", 0.0, 0.0, 0.1701], ["C", 0.1667, 0.3333, 0.1701], ["C", 0.3333, 0.6667, 0.1701], ["C", 0.3333, 0.1667, 0.1701], ["C", 0.5, 0.5, 0.1701], ["C", 0.6667, 0.8333, 0.1701], ["C", 0.5, 1.0, 0.1701], ["C", 0.6667, 0.3333, 0.1701], ["C", 0.8333, 0.6667, 0.1701], ["C", 0.8333, 0.1667, 0.1701], ["Si", 1.0, 0.5, 0.2095], ["Si", 0.1667, 0.8333, 0.2095], ["Si", 0.0, 0.0, 0.2095], ["Si", 0.1667, 0.3333, 0.2095], ["Si", 0.3333, 0.6667, 0.2095], ["Si", 0.3333, 0.1667, 0.2095], ["Si", 0.5, 0.5, 0.2095], ["Si", 0.6667, 0.8333, 0.2095], ["Si", 0.5, 1.0, 0.2095], ["Si", 0.6667, 0.3333, 0.2095], ["Si", 0.8333, 0.6667, 0.2095], ["Si", 0.8333, 0.1667, 0.2095], ["C", 0.1667, 0.6667, 0.2226], ["C", 0.3333, 0.0, 0.2226], ["C", 0.1667, 0.1667, 0.2226], ["C", 0.3333, 0.5, 0.2226], ["C", 0.5, 0.8333, 0.2226], ["C", 0.5, 0.3333, 0.2226], ["C", 0.6667, 0.6667, 0.2226], ["C", 0.8333, 0.0, 0.2226], ["C", 0.6667, 0.1667, 0.2226], ["C", 0.8333, 0.5, 0.2226], ["C", 0.0, 0.8333, 0.2226], ["C", 0.0, 0.3333, 0.2226], ["H", 0.1667, 0.6667, 0.2449], ["H", 0.3333, 0.0, 0.2449], ["H", 0.1667, 0.1667, 0.2449], ["H", 0.3333, 0.5, 0.2449], ["H", 0.5, 0.8333, 0.2449], ["H", 0.5, 0.3333, 0.2449], ["H", 0.6667, 0.6667, 0.2449], ["H", 0.8333, 0.0, 0.2449], ["H", 0.6667, 0.1667, 0.2449], ["H", 0.8333, 0.5, 0.2449], ["H", 0.0, 0.8333, 0.2449], ["H", 0.0, 0.3333, 0.2449], ["O", 0.1449, 0.3405, 0.6044], ["O", 0.4752, 0.045, 0.6847], ["O", 0.111, 0.4187, 0.7528], ["P", 0.9386, 0.8831, 0.742], ["O", 0.4639, 0.6217, 0.8219], ["O", 0.917, 0.0829, 0.9324], ["O", 0.5882, 0.7469, 0.6875], ["O", 0.6156, 0.9693, 0.8448], ["P", 0.3473, 0.0212, 0.9523], ["O", 0.5068, 0.3391, 0.6477], ["Si", 0.6034, 0.5749, 0.9438], ["O", 0.7412, 0.634, 0.9647], ["P", 0.8669, 0.9301, 0.9458], ["O", 0.1052, 0.283, 0.9655], ["P", 0.999, 0.0053, 0.6372], ["O", 0.6769, 0.3415, 0.9652], ["P", 0.7914, 0.3703, 0.7639], ["O", 0.649, 0.9156, 0.8945], ["O", 0.5692, 0.6701, 0.9225], ["Si", 0.7917, 0.0173, 0.7715], ["O", 0.4975, 0.4663, 0.6028], ["O", 0.9999, 0.7851, 0.7545], ["O", 0.7889, 0.0681, 0.8031], ["O", 0.0344, 0.166, 0.6423], ["O", 0.1269, 0.8019, 0.6032], ["O", 0.7222, 0.8791, 0.9646], ["P", 0.4147, 0.8356, 0.6256], ["O", 0.8345, 0.9193, 0.646], ["O", 0.36, 0.1046, 0.7705], ["O", 0.5444, 0.0693, 0.7977], ["O", 0.2636, 0.5068, 0.9236], ["O", 0.9807, 0.6563, 0.6476], ["Si", 0.1846, 0.557, 0.7735], ["P", 0.5046, 0.1742, 0.7818], ["P", 0.5222, 0.5886, 0.6717], ["O", 0.3117, 0.3548, 0.8295], ["O", 0.0465, 0.0119, 0.7281], ["O", 0.1301, 0.6524, 0.9309], ["P", 0.274, 0.6371, 0.9351], ["O", 0.3653, 0.1963, 0.6039], ["O", 0.4863, 0.9723, 0.6048], ["O", 0.9292, 0.7068, 0.805], ["O", 0.5037, 0.4939, 0.8647], ["O", 0.8594, 0.5041, 0.9289], ["P", 0.5451, 0.9886, 0.7024], ["P", 0.6262, 0.3365, 0.8333], ["O", 0.8129, 0.7684, 0.7226], ["P", 0.9564, 0.6665, 0.7781], ["O", 0.6893, 0.7865, 0.8548], ["Si", 0.6453, 0.6878, 0.7138], ["O", 0.8564, 0.6653, 0.6028], ["O", 0.9003, 0.1626, 0.7541], ["P", 0.0095, 0.2781, 0.6255], ["P", 0.9894, 0.5804, 0.9485], ["O", 0.8151, 0.529, 0.7632], ["O", 0.6383, 0.335, 0.6032], ["P", 0.3522, 0.4767, 0.8064], ["O", 0.9964, 0.5339, 0.6021], ["P", 0.6921, 0.3668, 0.9327], ["O", 0.6214, 0.925, 0.7631], ["O", 0.4839, 0.0205, 0.9664], ["O", 0.5564, 0.3063, 0.8027], ["O", 0.4036, 0.4513, 0.7802], ["Si", 0.5263, 0.6472, 0.8534], ["P", 0.9659, 0.2358, 0.946], ["O", 0.3044, 0.8249, 0.6443], ["O", 0.4409, 0.8584, 0.7217], ["O", 0.5464, 0.6811, 0.7394], ["O", 0.5929, 0.5373, 0.6955], ["O", 0.6646, 0.2441, 0.9158], ["O", 0.2173, 0.8856, 0.9671], ["O", 0.0025, 0.4757, 0.9691], ["O", 0.7228, 0.4882, 0.8389], ["O", 0.6888, 0.2332, 0.8376], ["P", 0.9923, 0.6643, 0.6178], ["O", 0.8668, 0.3621, 0.7365], ["O", 0.9763, 0.3357, 0.9246], ["O", 0.2148, 0.4966, 0.8031], ["O", 0.3952, 0.7819, 0.9221], ["O", 0.6257, 0.2588, 0.7576], ["O", 0.8566, 0.9074, 0.7673], ["O", 0.6071, 0.4462, 0.9255], ["O", 0.6827, 0.8182, 0.6011], ["O", 0.5524, 0.8523, 0.641], ["O", 0.4713, 0.5, 0.9663], ["O", 0.0154, 0.2835, 0.707], ["O", 0.3093, 0.6642, 0.9667], ["O", 0.4754, 0.2616, 0.8504], ["P", 0.7227, 0.9445, 0.8646], ["Si", 0.6714, 0.0922, 0.8202], ["O", 0.6255, 0.6465, 0.6453], ["O", 0.8386, 0.1864, 0.9681], ["O", 0.9907, 0.9757, 0.9679], ["O", 0.8723, 0.1813, 0.605], ["O", 0.8722, 0.0591, 0.8634], ["Si", 0.5134, 0.7596, 0.9042], ["P", 0.3804, 0.3348, 0.8583], ["P", 0.9797, 0.3001, 0.735], ["O", 0.9967, 0.9943, 0.604], ["O", 0.8414, 0.3382, 0.7899], ["O", 0.9786, 0.6852, 0.9682], ["O", 0.4339, 0.6827, 0.8754], ["O", 0.3682, 0.5074, 0.6661], ["O", 0.3438, 0.0238, 0.9224], ["P", 0.5019, 0.3337, 0.6178], ["O", 0.6979, 0.0358, 0.7073], ["O", 0.0944, 0.9658, 0.6508], ["O", 0.3447, 0.1546, 0.9671], ["O", 0.9943, 0.3788, 0.643], ["Si", 0.6757, 0.8089, 0.6343], ["O", 0.2721, 0.2558, 0.8792], ["Si", 0.487, 0.7885, 0.7478], ["O", 0.0769, 0.624, 0.7759], ["O", 0.3378, 0.6936, 0.7644], ["O", 0.3616, 0.6995, 0.6046], ["O", 0.8544, 0.8278, 0.9246]]}, "structure_after_r2scan": {"lattice_angstrom": [[9.228, 5.328, 0.0], [-9.228, 5.328, 0.0], [0.0, 0.0, 48.067]], "sites_fractional": [["Si", 0.9996, 0.5046, 0.5687], ["Si", 0.1601, 0.8284, 0.5699], ["Si", 0.9997, 0.9984, 0.5702], ["Si", 0.1645, 0.3368, 0.5705], ["Si", 0.3381, 0.6722, 0.5706], ["Si", 0.3369, 0.17, 0.5701], ["Si", 0.5003, 0.4954, 0.5691], ["Si", 0.6691, 0.8304, 0.5684], ["Si", 0.4999, 0.9947, 0.5713], ["Si", 0.6636, 0.3333, 0.5694], ["Si", 0.8345, 0.6654, 0.5688], ["Si", 0.8406, 0.1697, 0.5711], ["C", 0.1699, 0.668, 0.5566], ["C", 0.3321, 0.9982, 0.559], ["C", 0.1672, 0.1684, 0.5584], ["C", 0.3343, 0.5018, 0.5584], ["C", 0.5032, 0.8338, 0.5564], ["C", 0.4993, 0.3314, 0.555], ["C", 0.6666, 0.6627, 0.5565], ["C", 0.835, 0.0014, 0.5572], ["C", 0.6681, 0.1653, 0.5594], ["C", 0.8308, 0.4977, 0.556], ["C", 0.9991, 0.8341, 0.5561], ["C", 0.0001, 0.3367, 0.5568], ["Si", 0.1676, 0.6669, 0.5177], ["Si", 0.3328, 0.9994, 0.5185], ["Si", 0.1668, 0.167, 0.5183], ["Si", 0.3333, 0.5004, 0.5182], ["Si", 0.5003, 0.8334, 0.5176], ["Si", 0.4999, 0.333, 0.5169], ["Si", 0.6667, 0.6653, 0.5174], ["Si", 0.8337, 0.0005, 0.5179], ["Si", 0.6671, 0.1661, 0.5186], ["Si", 0.8323, 0.4992, 0.5173], ["Si", 0.9998, 0.8336, 0.5174], ["Si", 0.9997, 0.3339, 0.5177], ["C", 0.1667, 0.5, 0.5048], ["C", 0.3333, 0.8333, 0.5048], ["C", 0.1667, 1.0, 0.5048], ["C", 0.3333, 0.3333, 0.5048], ["C", 0.5, 0.6667, 0.5048], ["C", 0.5, 0.1667, 0.5048], ["C", 0.6667, 0.5, 0.5048], ["C", 0.8333, 0.8333, 0.5048], ["C", 0.6667, 1.0, 0.5048], ["C", 0.8333, 0.3333, 0.5048], ["C", 0.0, 0.6667, 0.5048], ["C", 0.0, 0.1667, 0.5048], ["Si", 0.1667, 0.5, 0.4654], ["Si", 0.3333, 0.8333, 0.4654], ["Si", 0.1667, 1.0, 0.4654], ["Si", 0.3333, 0.3333, 0.4654], ["Si", 0.5, 0.6667, 0.4654], ["Si", 0.5, 0.1667, 0.4654], ["Si", 0.6667, 0.5, 0.4654], ["Si", 0.8333, 0.8333, 0.4654], ["Si", 0.6667, 1.0, 0.4654], ["Si", 0.8333, 0.3333, 0.4654], ["Si", 0.0, 0.6667, 0.4654], ["Si", 0.0, 0.1667, 0.4654], ["C", 0.1667, 0.6667, 0.4522], ["C", 0.3333, 0.0, 0.4522], ["C", 0.1667, 0.1667, 0.4522], ["C", 0.3333, 0.5, 0.4522], ["C", 0.5, 0.8333, 0.4522], ["C", 0.5, 0.3333, 0.4522], ["C", 0.6667, 0.6667, 0.4522], ["C", 0.8333, 0.0, 0.4522], ["C", 0.6667, 0.1667, 0.4522], ["C", 0.8333, 0.5, 0.4522], ["C", 0.0, 0.8333, 0.4522], ["C", 0.0, 0.3333, 0.4522], ["Si", 0.1667, 0.6667, 0.413], ["Si", 0.3333, 0.0, 0.413], ["Si", 0.1667, 0.1667, 0.413], ["Si", 0.3333, 0.5, 0.413], ["Si", 0.5, 0.8333, 0.413], ["Si", 0.5, 0.3333, 0.413], ["Si", 0.6667, 0.6667, 0.413], ["Si", 0.8333, 0.0, 0.413], ["Si", 0.6667, 0.1667, 0.413], ["Si", 0.8333, 0.5, 0.413], ["Si", 0.0, 0.8333, 0.413], ["Si", 0.0, 0.3333, 0.413], ["C", 1.0, 0.5, 0.4], ["C", 0.1667, 0.8333, 0.4], ["C", 0.0, 0.0, 0.4], ["C", 0.1667, 0.3333, 0.4], ["C", 0.3333, 0.6667, 0.4], ["C", 0.3333, 0.1667, 0.4], ["C", 0.5, 0.5, 0.4], ["C", 0.6667, 0.8333, 0.4], ["C", 0.5, 1.0, 0.4], ["C", 0.6667, 0.3333, 0.4], ["C", 0.8333, 0.6667, 0.4], ["C", 0.8333, 0.1667, 0.4], ["Si", 1.0, 0.5, 0.3606], ["Si", 0.1667, 0.8333, 0.3606], ["Si", 0.0, 0.0, 0.3606], ["Si", 0.1667, 0.3333, 0.3606], ["Si", 0.3333, 0.6667, 0.3606], ["Si", 0.3333, 0.1667, 0.3606], ["Si", 0.5, 0.5, 0.3606], ["Si", 0.6667, 0.8333, 0.3606], ["Si", 0.5, 1.0, 0.3606], ["Si", 0.6667, 0.3333, 0.3606], ["Si", 0.8333, 0.6667, 0.3606], ["Si", 0.8333, 0.1667, 0.3606], ["C", 0.1667, 0.6667, 0.3475], ["C", 0.3333, 0.0, 0.3475], ["C", 0.1667, 0.1667, 0.3475], ["C", 0.3333, 0.5, 0.3475], ["C", 0.5, 0.8333, 0.3475], ["C", 0.5, 0.3333, 0.3475], ["C", 0.6667, 0.6667, 0.3475], ["C", 0.8333, 0.0, 0.3475], ["C", 0.6667, 0.1667, 0.3475], ["C", 0.8333, 0.5, 0.3475], ["C", 0.0, 0.8333, 0.3475], ["C", 0.0, 0.3333, 0.3475], ["H", 0.1667, 0.6667, 0.3252], ["H", 0.3333, 0.0, 0.3252], ["H", 0.1667, 0.1667, 0.3252], ["H", 0.3333, 0.5, 0.3252], ["H", 0.5, 0.8333, 0.3252], ["H", 0.5, 0.3333, 0.3252], ["H", 0.6667, 0.6667, 0.3252], ["H", 0.8333, 0.0, 0.3252], ["H", 0.6667, 0.1667, 0.3252], ["H", 0.8333, 0.5, 0.3252], ["H", 0.0, 0.8333, 0.3252], ["H", 0.0, 0.3333, 0.3252], ["Si", 0.9994, 0.4977, 0.0032], ["Si", 0.168, 0.8376, 1.0], ["Si", 0.9992, 0.995, 0.0018], ["Si", 0.1539, 0.3224, 0.9991], ["Si", 0.3292, 0.665, 0.9999], ["Si", 0.3355, 0.1651, 0.001], ["Si", 0.4946, 0.4997, 0.0003], ["Si", 0.6763, 0.8394, 0.999], ["Si", 0.497, 0.0015, 0.0006], ["Si", 0.6674, 0.3333, 0.9998], ["Si", 0.8295, 0.6603, 0.9953], ["Si", 0.8325, 0.1688, 0.002], ["C", 0.1667, 0.669, 0.0132], ["C", 0.3334, 0.0003, 0.015], ["C", 0.1671, 0.1647, 0.0125], ["C", 0.3242, 0.4948, 0.0119], ["C", 0.502, 0.8336, 0.0108], ["C", 0.5009, 0.3347, 0.0126], ["C", 0.6653, 0.6683, 0.0125], ["C", 0.836, 0.0033, 0.0139], ["C", 0.6646, 0.1661, 0.0131], ["C", 0.8311, 0.499, 0.0126], ["C", 0.9965, 0.8286, 0.0128], ["C", 0.9985, 0.3318, 0.0149], ["Si", 0.1669, 0.6678, 0.0525], ["Si", 0.3332, 0.0, 0.0531], ["Si", 0.167, 0.1664, 0.0523], ["Si", 0.3309, 0.4987, 0.0519], ["Si", 0.5007, 0.833, 0.0516], ["Si", 0.5007, 0.3336, 0.0522], ["Si", 0.6669, 0.6676, 0.0516], ["Si", 0.8336, 0.0, 0.0528], ["Si", 0.666, 0.1667, 0.0525], ["Si", 0.8322, 0.5006, 0.0521], ["Si", 0.9987, 0.8314, 0.052], ["Si", 0.0001, 0.3328, 0.0533], ["C", 0.1667, 0.5, 0.0654], ["C", 0.3333, 0.8333, 0.0654], ["C", 0.1667, 1.0, 0.0654], ["C", 0.3333, 0.3333, 0.0654], ["C", 0.5, 0.6667, 0.0654], ["C", 0.5, 0.1667, 0.0654], ["C", 0.6667, 0.5, 0.0654], ["C", 0.8333, 0.8333, 0.0654], ["C", 0.6667, 1.0, 0.0654], ["C", 0.8333, 0.3333, 0.0654], ["C", 0.0, 0.6667, 0.0654], ["C", 0.0, 0.1667, 0.0654], ["Si", 0.1667, 0.5, 0.1048], ["Si", 0.3333, 0.8333, 0.1048], ["Si", 0.1667, 1.0, 0.1048], ["Si", 0.3333, 0.3333, 0.1048], ["Si", 0.5, 0.6667, 0.1048], ["Si", 0.5, 0.1667, 0.1048], ["Si", 0.6667, 0.5, 0.1048], ["Si", 0.8333, 0.8333, 0.1048], ["Si", 0.6667, 1.0, 0.1048], ["Si", 0.8333, 0.3333, 0.1048], ["Si", 0.0, 0.6667, 0.1048], ["Si", 0.0, 0.1667, 0.1048], ["C", 0.1667, 0.6667, 0.1179], ["C", 0.3333, 0.0, 0.1179], ["C", 0.1667, 0.1667, 0.1179], ["C", 0.3333, 0.5, 0.1179], ["C", 0.5, 0.8333, 0.1179], ["C", 0.5, 0.3333, 0.1179], ["C", 0.6667, 0.6667, 0.1179], ["C", 0.8333, 0.0, 0.1179], ["C", 0.6667, 0.1667, 0.1179], ["C", 0.8333, 0.5, 0.1179], ["C", 0.0, 0.8333, 0.1179], ["C", 0.0, 0.3333, 0.1179], ["Si", 0.1667, 0.6667, 0.1572], ["Si", 0.3333, 0.0, 0.1572], ["Si", 0.1667, 0.1667, 0.1572], ["Si", 0.3333, 0.5, 0.1572], ["Si", 0.5, 0.8333, 0.1572], ["Si", 0.5, 0.3333, 0.1572], ["Si", 0.6667, 0.6667, 0.1572], ["Si", 0.8333, 0.0, 0.1572], ["Si", 0.6667, 0.1667, 0.1572], ["Si", 0.8333, 0.5, 0.1572], ["Si", 0.0, 0.8333, 0.1572], ["Si", 0.0, 0.3333, 0.1572], ["C", 1.0, 0.5, 0.1701], ["C", 0.1667, 0.8333, 0.1701], ["C", 0.0, 0.0, 0.1701], ["C", 0.1667, 0.3333, 0.1701], ["C", 0.3333, 0.6667, 0.1701], ["C", 0.3333, 0.1667, 0.1701], ["C", 0.5, 0.5, 0.1701], ["C", 0.6667, 0.8333, 0.1701], ["C", 0.5, 1.0, 0.1701], ["C", 0.6667, 0.3333, 0.1701], ["C", 0.8333, 0.6667, 0.1701], ["C", 0.8333, 0.1667, 0.1701], ["Si", 1.0, 0.5, 0.2095], ["Si", 0.1667, 0.8333, 0.2095], ["Si", 0.0, 0.0, 0.2095], ["Si", 0.1667, 0.3333, 0.2095], ["Si", 0.3333, 0.6667, 0.2095], ["Si", 0.3333, 0.1667, 0.2095], ["Si", 0.5, 0.5, 0.2095], ["Si", 0.6667, 0.8333, 0.2095], ["Si", 0.5, 1.0, 0.2095], ["Si", 0.6667, 0.3333, 0.2095], ["Si", 0.8333, 0.6667, 0.2095], ["Si", 0.8333, 0.1667, 0.2095], ["C", 0.1667, 0.6667, 0.2226], ["C", 0.3333, 0.0, 0.2226], ["C", 0.1667, 0.1667, 0.2226], ["C", 0.3333, 0.5, 0.2226], ["C", 0.5, 0.8333, 0.2226], ["C", 0.5, 0.3333, 0.2226], ["C", 0.6667, 0.6667, 0.2226], ["C", 0.8333, 0.0, 0.2226], ["C", 0.6667, 0.1667, 0.2226], ["C", 0.8333, 0.5, 0.2226], ["C", 0.0, 0.8333, 0.2226], ["C", 0.0, 0.3333, 0.2226], ["H", 0.1667, 0.6667, 0.2449], ["H", 0.3333, 0.0, 0.2449], ["H", 0.1667, 0.1667, 0.2449], ["H", 0.3333, 0.5, 0.2449], ["H", 0.5, 0.8333, 0.2449], ["H", 0.5, 0.3333, 0.2449], ["H", 0.6667, 0.6667, 0.2449], ["H", 0.8333, 0.0, 0.2449], ["H", 0.6667, 0.1667, 0.2449], ["H", 0.8333, 0.5, 0.2449], ["H", 0.0, 0.8333, 0.2449], ["H", 0.0, 0.3333, 0.2449], ["O", 0.1467, 0.3466, 0.6043], ["O", 0.5041, 0.9943, 0.687], ["O", 0.1434, 0.3918, 0.7547], ["P", 0.9856, 0.8642, 0.7465], ["O", 0.4948, 0.5861, 0.8238], ["O", 0.9139, 0.077, 0.9324], ["O", 0.6431, 0.7557, 0.6915], ["O", 0.6363, 0.9341, 0.8441], ["P", 0.3482, 0.017, 0.9523], ["O", 0.5069, 0.34, 0.6477], ["Si", 0.6002, 0.5613, 0.9444], ["O", 0.7391, 0.6251, 0.965], ["P", 0.8652, 0.9246, 0.9459], ["O", 0.1022, 0.2764, 0.9657], ["P", 0.9969, 0.0044, 0.6371], ["O", 0.6792, 0.3366, 0.9655], ["P", 0.8295, 0.3478, 0.7663], ["O", 0.6488, 0.8939, 0.8944], ["O", 0.5675, 0.6582, 0.9238], ["Si", 0.8316, 0.9925, 0.7754], ["O", 0.4999, 0.469, 0.603], ["O", 0.0446, 0.7645, 0.7591], ["O", 0.8321, 0.0507, 0.8066], ["O", 0.0453, 0.1689, 0.6413], ["O", 0.1239, 0.7975, 0.6033], ["O", 0.721, 0.8741, 0.9646], ["P", 0.4147, 0.8329, 0.626], ["O", 0.8317, 0.9326, 0.6448], ["O", 0.3999, 0.1144, 0.78], ["O", 0.5889, 0.062, 0.8], ["O", 0.2604, 0.4966, 0.9254], ["O", 0.9757, 0.6502, 0.6474], ["Si", 0.2205, 0.5243, 0.7766], ["P", 0.55, 0.1748, 0.7875], ["P", 0.5596, 0.5979, 0.675], ["O", 0.349, 0.3178, 0.8313], ["O", 0.0976, 0.9941, 0.7336], ["O", 0.1302, 0.6483, 0.9306], ["P", 0.2728, 0.631, 0.9348], ["O", 0.3655, 0.1985, 0.6041], ["O", 0.4945, 0.97, 0.6052], ["O", 0.9641, 0.6709, 0.8089], ["O", 0.5282, 0.4644, 0.8678], ["O", 0.8594, 0.499, 0.9292], ["P", 0.5787, 0.9596, 0.708], ["P", 0.6752, 0.3167, 0.8403], ["O", 0.8626, 0.7538, 0.7258], ["P", 0.9983, 0.6405, 0.7817], ["O", 0.7058, 0.7547, 0.8593], ["Si", 0.697, 0.6816, 0.716], ["O", 0.8545, 0.6633, 0.6028], ["O", 0.9369, 0.1355, 0.7572], ["P", 0.0127, 0.2788, 0.6255], ["P", 0.9902, 0.5786, 0.9485], ["O", 0.862, 0.5093, 0.7651], ["O", 0.6379, 0.3349, 0.6033], ["P", 0.386, 0.4397, 0.8083], ["O", 0.9933, 0.5296, 0.6022], ["P", 0.6943, 0.3595, 0.933], ["O", 0.6589, 0.8929, 0.7689], ["O", 0.4841, 0.0161, 0.9665], ["O", 0.6233, 0.3086, 0.8086], ["O", 0.4403, 0.4183, 0.7822], ["Si", 0.5445, 0.6142, 0.856], ["P", 0.9643, 0.2305, 0.946], ["O", 0.3047, 0.8297, 0.6437], ["O", 0.4777, 0.829, 0.7273], ["O", 0.594, 0.6596, 0.742], ["O", 0.6388, 0.5387, 0.6952], ["O", 0.6675, 0.2362, 0.9164], ["O", 0.2174, 0.8819, 0.9669], ["O", 0.0043, 0.4742, 0.969], ["O", 0.7718, 0.4614, 0.8503], ["O", 0.7324, 0.2077, 0.8422], ["P", 0.9893, 0.6605, 0.6177], ["O", 0.8972, 0.3301, 0.7388], ["O", 0.9762, 0.3298, 0.9244], ["O", 0.2451, 0.4539, 0.8054], ["O", 0.3913, 0.7681, 0.9193], ["O", 0.6604, 0.2491, 0.7615], ["O", 0.8986, 0.884, 0.7713], ["O", 0.6053, 0.4347, 0.9259], ["O", 0.6777, 0.8119, 0.6012], ["O", 0.5447, 0.8363, 0.6421], ["O", 0.4685, 0.4885, 0.9667], ["O", 0.0471, 0.2513, 0.7095], ["O", 0.3145, 0.6698, 0.966], ["O", 0.5159, 0.2354, 0.8543], ["P", 0.7359, 0.9141, 0.8664], ["Si", 0.7102, 0.0718, 0.8225], ["O", 0.6432, 0.6512, 0.6463], ["O", 0.8372, 0.1831, 0.9679], ["O", 0.9887, 0.9708, 0.968], ["O", 0.8759, 0.1823, 0.6051], ["O", 0.8857, 0.0282, 0.8666], ["Si", 0.5108, 0.7392, 0.9035], ["P", 0.4136, 0.3022, 0.8608], ["P", 0.012, 0.2703, 0.7375], ["O", 0.9973, 0.9911, 0.604], ["O", 0.8808, 0.315, 0.7921], ["O", 0.9793, 0.6839, 0.9678], ["O", 0.4413, 0.6496, 0.8752], ["O", 0.4035, 0.5262, 0.6734], ["O", 0.3449, 0.016, 0.9224], ["P", 0.5028, 0.3355, 0.6178], ["O", 0.7308, 0.0292, 0.7163], ["O", 0.0826, 0.9557, 0.6516], ["O", 0.3458, 0.1507, 0.9668], ["O", 0.9953, 0.3746, 0.6441], ["Si", 0.6758, 0.8071, 0.6343], ["O", 0.3024, 0.2202, 0.881], ["Si", 0.5278, 0.7581, 0.7527], ["O", 0.1207, 0.6003, 0.7797], ["O", 0.3787, 0.6574, 0.7688], ["O", 0.3579, 0.6978, 0.6046], ["O", 0.855, 0.8223, 0.9249]]}, "definitions": "The barrier for holes is the channel's valence edge less the insulator's, and that for electrons is the insulator's conduction edge less the channel's. By our own rule, the glass's valence edge passes over one filled level for every 20 anions, which in oxides usually puts it 0.2 to 0.7 eV under the highest, and with nitrogen can put it further. Its conduction edge passes over up to as many empty levels that are spread over fewer than ten atoms.", "run_times": ["r²SCAN and HSE06 on the channel's crystal (8 atoms): 8 s on 16 vCPUs (Intel Xeon).", "melt, quench and vibrations of the glass with PET-MAD, 6 runs (114 atoms): 2,326 to 2,442 s each on 4 vCPUs (AMD EPYC).", "r²SCAN relaxation of the glass in the DFT code, 5 runs (114 atoms): 423 to 877 s each on 16 vCPUs (AMD EPYC, Intel Xeon).", "levels of the glass in the DFT code, once with HSE06 and twice with dielectric-dependent PBE0, 5 runs (114 atoms): 280 to 1,039 s each on 16 vCPUs (AMD EPYC, Intel Xeon).", "r²SCAN relaxation of the glass in the DFT code, with no result: 3,830 s on 16 vCPUs (AMD EPYC).", "melt and quench of the insulator on the channel with PET-MAD, 10 runs (284 atoms): 1,264 to 2,350 s each on 16 vCPUs (AMD EPYC, Intel Xeon).", "r²SCAN relaxation of the stack in the DFT code, 10 runs (380 atoms): 287 to 740 s each on 16 vCPUs (AMD EPYC, Intel Xeon)."]}